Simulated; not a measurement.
{"formula": "Sc4Ni2RhAu", "space_group": "R-3m", "property": "relaxed structure and formation energy", "method": {"name": "r²SCAN", "program": "dft", "known_error": "On alloys and other crystals with few anions or none in our tests, it missed measured formation enthalpies by 0.05 eV per atom and volumes by 1.5% on average. Its competing phases and elements may have used any of our builds. Put on one zero, their energies agreed within 0.13 meV per atom in nine of ten, but about one magnetic run in fifty ended in another state."}, "notes": ["A learned potential took the relaxation's first steps, and DFT finished it. No distortion of lower symmetry was looked for, except any that an order of spins or orbitals brings, so the crystal may be unstable against one.", "The values with spin–orbit coupling rest on a further run, with no atom moved. All the others leave it out.", "The hull is built from a list of measured and predicted phases of these elements, in the same method. Most of those were relaxed by a learned potential and then loosely by DFT, which in a few left the potential's cell as it was.", "In our tests the cohesive energies of 22 transition metals missed by 0.4 eV per atom on average, and a compound carries its elements' errors in proportion.", "The states at the Fermi level are averaged over about 0.1 eV.", "A label such as Sc1 counts that element's sites, in the structure's order.", "The formation energy is relative to hcp Sc (ferromagnetic in r²SCAN, unlike the real metal; the moments lower that metal by about 40 meV per Sc atom), ferromagnetic fcc Ni, fcc Rh and fcc Au.", "Our list of phases has no other structure of this formula, so none was compared."], "structure": {"cell": {"a": 4.564, "c": 22.507}, "sites": [["Sc", "6c", 0, 0, 0.1211], ["Sc", "6c", 0, 0, 0.3723], ["Ni", "6c", 0, 0, 0.2532], ["Rh", "3a", 0, 0, 0], ["Au", "3b", 0, 0, 0.5]], "relaxed_in": "r²SCAN", "before_relaxation": {"source": "a calculated one from the Alexandria database", "space_group": "R-3m", "cell": {"a": 4.599, "c": 22.663}, "sites": [["Sc", "6c", 0, 0, 0.1208], ["Sc", "6c", 0, 0, 0.3722], ["Ni", "6c", 0, 0, 0.2529], ["Rh", "3a", 0, 0, 0], ["Au", "3b", 0, 0, 0.5]]}}, "values": {"formation_energy_eV_per_atom": -0.687, "energy_above_hull_meV_per_atom": 33, "cohesive_energy_eV_per_atom": 4.97, "band_gap_eV": 0.0, "states_at_fermi_level_per_eV_per_atom": 0.62, "unenhanced_sommerfeld_coefficient_mJ_per_K2_per_mol_of_atoms": 1.45, "density_g_per_cm3": 7.33, "volume_Å3_per_atom": 16.91, "magnetic_order": "none", "formation_energy_with_spin_orbit_eV_per_atom": -0.696, "band_gap_with_spin_orbit_eV": 0.0, "states_at_fermi_level_with_spin_orbit_per_eV_per_atom": 0.65, "dimensions_of_bonding": 3, "is_polar": false, "nearest_neighbours_Å": {"Sc–Ni": 2.68, "Sc–Rh": 2.72, "Sc–Au": 2.83}, "neighbours": {"Sc1": "1 Rh at 2.72 Å, 4 Ni (3 at 2.79 and 1 at 2.97 Å), 3 Au at 2.83 Å and 6 Sc (3 at 3.22 and 3 at 3.34 Å)", "Sc2": "4 Ni (1 at 2.68 and 3 at 2.79 Å), 3 Rh at 2.78 Å, 1 Au at 2.87 Å and 6 Sc (3 at 3.17 and 3 at 3.22 Å)", "Ni": "8 Sc (1 at 2.68, 6 at 2.79 and 1 at 2.97 Å), 3 Rh at 3.19 Å and 3 Au at 3.28 Å", "Rh": "8 Sc (2 at 2.72 and 6 at 2.78 Å) and 6 Ni at 3.19 Å", "Au": "8 Sc (6 at 2.83 and 2 at 2.87 Å) and 6 Ni at 3.28 Å"}, "lowest_mixture_of_other_formulas": [{"formula": "Sc2Au", "space_group": "Pnma", "share_of_atoms": 0.375, "formation_energy_eV_per_atom": -0.715, "structure_is_from": "the Materials Project"}, {"formula": "ScNi2", "space_group": "Fd-3m", "share_of_atoms": 0.375, "formation_energy_eV_per_atom": -0.488, "structure_is_from": "the Materials Project"}, {"formula": "ScRh", "space_group": "Pm-3m", "share_of_atoms": 0.25, "formation_energy_eV_per_atom": -1.075, "structure_is_from": "the Materials Project"}], "energy_above_that_mixture_meV_per_atom": 33}, "notes_on_the_results": {"notes": ["No lower state came from starting with parallel or opposed spins."]}, "run_times": {"relaxation_and_ground_state": ["The learned potential PET-OMat, first guess at the structure, which DFT may not use (8 atoms): 10 s on 4 vCPUs (Intel Xeon).", "r²SCAN single point, 9 runs: from 9 s (8 atoms, 64 k-points, spin-polarised) to 37 s (16 atoms, 128 k-points, spin-polarised, light settings) on 4 vCPUs (AMD EPYC), summing to 3.0 min.", "r²SCAN single point, 2 runs (16 atoms, 128 k-points, spin-polarised, light settings): 15 to 28 s each on 16 vCPUs (AMD EPYC).", "r²SCAN relaxation (8 atoms, 256 k-points, 4 steps): 19 s on 4 vCPUs (AMD EPYC).", "r²SCAN single point with band energies (8 atoms, 392 k-points, bands at 180 k-points): 9 s on 16 vCPUs (AMD EPYC).", "r²SCAN single point with density of states (8 atoms, 196 k-points, 1,568-point k-mesh for the density of states): 13 s on 4 vCPUs (AMD EPYC).", "r²SCAN+SOC single point with density of states (8 atoms, 196 k-points, 1,568-point k-mesh for the density of states): 21 s on 16 vCPUs (AMD EPYC).", "Together these used 34 vCPU-minutes."]}}